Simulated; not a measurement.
{"formula": "Cu3N", "space_group": "Pm-3m", "property": "Bader charges", "method": {"name": "r²SCAN, with Bader's analysis of the density", "program": "our DFT code", "known_error": "In our tests on over 100 crystals, our DFT code's and VASP's mean charges of an element differed by 0.01 e in the median, and by about 0.3 e at most, in perchlorates, where our DFT code's match a calculation with all the electrons."}, "notes": ["A Bader charge is not an oxidation state: in a salt it's usually smaller, and in an alloy it also counts how the atoms share the space.", "Our own script averages the atoms' charges, and gives any maximum of the density on a bond between two like atoms of a non-metal or metalloid to those atoms."], "caution": "The crystal's structure or ground state is in some doubt; see the notes after the results.", "structure": {"cell": {"a": 3.787}, "sites": [["Cu", "3c", 0, 0.5, 0.5], ["N", "1b", 0.5, 0.5, 0.5]], "relaxed_in": "r²SCAN", "starting_structure": "a measured one from the Crystallography Open Database"}, "values": {"mean_charges_e": {"Cu": 0.46, "N": -1.39}, "mean_basin_volumes_Å3": {"Cu": 15.1, "N": 9.1}}, "ground_state": {"method": "r²SCAN", "program": "our DFT code", "energy_above_hull_meV_per_atom": 242, "magnetic_order": "none"}, "notes_on_the_results": {"notes": ["The remaining notes are on the crystal's structure and ground state.", "Learned potentials relaxed some other structures of this formula and put them higher, and DFT didn't calculate them, so one may still be lower.", "In r²SCAN, a gap as narrow as this crystal's is often half the real one, or less."]}, "run_times": {"this_property": ["Our DFT code, r²SCAN single point with Bader charges (4 atoms, 686 k-points): 4 s on 4 vCPUs (AMD EPYC)."]}}